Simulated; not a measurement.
{"formula": "MgZnTe2", "space_group": "Pmn2_1", "property": "electric field gradients and quadrupole couplings", "method": {"name": "r²SCAN+rVV10", "program": "dft", "known_error": "In our tests on 74 crystals, 83 quadrupole couplings of various elements lay typically 10% from the measured ones, and within 25% four times in five, though small ones can be far off."}, "notes": ["The gradients are for atoms at rest. Vzz is the tensor's principal value of largest size. A coupling is the size of eQVzz/h, for the isotope's tabulated quadrupole moment Q (Stone, IAEA, INDC(NDS)-0833, 2021). A site's number counts its element's sites in the structure's order.", "Spin–orbit coupling is left out, which can move the gradients at and beside Te. In our tests it moved some heavy elements' by next to nothing, and Bi's in Bi₂Se₃ by over half.", "The remaining notes are on the crystal's structure and ground state.", "The gap in r²SCAN+rVV10 is typically 20 to 30% too narrow, by our tests.", "With spin–orbit coupling a gap in r²SCAN+rVV10 is usually too narrow, so it needn't be nearer the real one than the gap without."], "caution": "The crystal's structure or ground state is in some doubt; see the notes after the results.", "values": {"sites": {"Mg": {"Vzz_1e21_V_per_m2": -0.25, "asymmetry": 0.43, "isotope": "25Mg", "quadrupole_coupling_size_MHz": 1.2, "highest_NQR_line_MHz": 0.349}, "Zn": {"Vzz_1e21_V_per_m2": 0.32, "asymmetry": 0.71, "Vzz_axis": "at 40° to its shortest bond (to Te)", "isotope": "67Zn", "quadrupole_coupling_size_MHz": 0.93, "highest_NQR_line_MHz": 0.258}, "Te1": {"Vzz_1e21_V_per_m2": 12.0, "asymmetry": 0.31}, "Te2": {"Vzz_1e21_V_per_m2": -12.5, "asymmetry": 0.04}}}, "structure": {"cell": {"a": 4.396, "b": 7.728, "c": 7.226}, "sites": [["Mg", "2a", 0, 0.086, 0], ["Zn", "2a", 0, 0.4233, 0.4981], ["Te", "2a", 0, 0.0997, 0.617], ["Te", "2a", 0, 0.4262, 0.1305]], "relaxed_in": "r²SCAN+rVV10", "starting_structure": "a calculated one from the Alexandria database"}, "ground_state": {"method": "r²SCAN+rVV10", "program": "dft", "energy_above_hull_meV_per_atom": 21, "magnetic_order": "none"}, "notes_on_the_results": {"notes": ["The remaining notes are on the crystal's structure and ground state.", "Another structure of this formula, one from Alexandria in space group I-42d, lies 5 meV per atom below the crystal."]}, "run_times": {"this_property": ["r²SCAN+rVV10 single point with electric field gradients (8 atoms, 160 k-points): 23 s on 4 vCPUs (AMD EPYC)."]}}